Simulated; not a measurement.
{"formula": "YPd2Ge", "space_group": "Pnma", "property": "surface energy and work function", "of": {"face": "(1 0 1)", "termination": "Y, with Y at 0.26 Å and Pd2Ge at 0.52 Å beneath it as cut"}, "method": {"name": "r²SCAN on a slab", "program": "dft", "known_error": "In our r²SCAN tests, work functions were 0.2 eV too low on average and up to 0.7 (37 faces of 16 crystals), and five elements' mean surface energies within 21% of measurement; compounds' are untested."}, "notes": ["The surface stress is rough: in our test on one face of a metal, it went from 0.8 to 1.9 N/m with the mesh and the thickness.", "The cut breaks 12.2 Y–Pd (3.04 to 3.21 Å), 9.2 Y–Ge (3.01 to 3.05 Å), 6.1 Pd–Ge (2.52 Å) and 6.1 Pd–Pd (3.06 Å) bonds per nm², for the two new faces together.", "The slab is bare and stoichiometric. A learned potential (PET-OMat) chose its cut and starting positions, from which r²SCAN relaxed it. A reconstruction may have been missed, and no other thickness was tried."], "structure": {"cell": {"a": 7.395, "b": 7.067, "c": 5.577}, "sites": [["Y", "4c", 0.0295, 0.25, 0.1457], ["Pd", "8d", 0.1808, 0.0519, 0.5881], ["Ge", "4c", 0.3791, 0.25, 0.8551]], "relaxed_in": "r²SCAN", "starting_structure": "a calculated one from the Materials Project", "slab": {"atoms": 48, "thickness_A": 13.4, "surface_cell": {"a": 7.07, "b": 9.26, "gamma": 90.0}}}, "values": {"surface_energy_J_per_m2": 1.32, "work_function_eV": 3.18, "tensile_surface_stress_averaged_over_directions_N_per_m": 0.8, "outer_atoms_move_out_from_slab_middle_A": {"Y": -0.21}}, "ground_state": {"method": "r²SCAN", "program": "dft", "energy_above_hull_meV_per_atom": 0, "magnetic_order": "none"}, "run_times": {"this_property": ["The learned potential PET-OMat, first guess at the structure, which DFT may not use (16 atoms): 10 s on 4 vCPUs (Intel Xeon).", "The learned potential PET-OMat, screening and relaxations of candidate slabs, 3 runs (at most 112 atoms): from 62 s (1 face) to 4.0 min (12 faces) on 16 vCPUs (AMD EPYC), summing to 6.4 min.", "r²SCAN relaxation in a fixed cell, 4 runs (cell with vacuum): from 47 s (32 atoms, 42 k-points, 5 steps) to 3.2 min (64 atoms, 20 k-points, 6 steps) on 16 vCPUs (AMD EPYC), summing to 6.2 min.", "r²SCAN single point, 8 runs: from 29 s (16 atoms, 720 k-points) to 2.7 min (64 atoms, 40 k-points, cell with vacuum) on 16 vCPUs (AMD EPYC), summing to 8.7 min.", "Together these used 5.7 vCPU-hours.", "These runs were for 4 cuts of its faces together."]}}